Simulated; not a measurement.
{"formula": "Ca2CrSbO6", "space_group": "P2_1/m", "property": "band gap", "method": {"name": "HSE06, without phonons or spin–orbit coupling, but for the values that name the coupling", "program": "dft", "known_error": "In our tests on 44 magnetic insulators of 3d metals, HSE06 missed the measured gap, mostly an edge of absorption, by 0.7 eV on average, and was usually too wide."}, "notes": ["Excitations within a partly filled d shell can absorb light far below this gap.", "That is with the moments along c, and is only an estimate, since a magnet's band edges may be other states in the two methods.", "Coordinates of k are in the reciprocal axes of the conventional cell.", "The remaining notes are on the crystal's structure and ground state.", "r²SCAN+U can choose the wrong magnetic order, or give one to a crystal that really has none."], "values": {"band_gap_eV": 3.42, "gap_type": "indirect", "valence_top_at": "zone-boundary point k = (0, 0.5, 0)", "conduction_bottom_at": "zone-boundary point k = (0.5, 0, −0.5)", "least_direct_gap_eV": 3.54, "least_direct_gap_at": "zone-boundary point k = (0.5, 0, −0.5)", "band_gap_with_spin_orbit_eV": 3.42, "sizes_of_the_largest_moments_within_atomic_spheres_μB": {"Cr": 2.45}}, "measured": ["Measured on Ca2CrSbO6 (P21/c): ordered moment 2.6 μB (for Cr, low-temperature neutron powder diffraction).", "Measured on Ca2CrSbO6 (P21/c): ordered moment 2.564 μB (for Cr, 2 K, neutron powder diffraction)."], "structure": {"cell": {"a": 5.385, "b": 7.739, "c": 5.526, "beta": 90.03}, "sites": [["Ca", "2e", 0.0153, 0.25, 0.4357], ["Ca", "2e", 0.4952, 0.25, 0.9597], ["Cr", "2a", 0, 0, 0], ["Sb", "2d", 0.5, 0, 0.5], ["O", "2e", 0.5943, 0.25, 0.5274], ["O", "2e", 0.9174, 0.25, 0.0253], ["O", "4f", 0.2061, 0.0463, 0.6991], ["O", "4f", 0.3029, 0.0469, 0.2083]], "relaxed_in": "r²SCAN+U (U = 1 eV on Cr)", "starting_structure": "a calculated one from the Materials Project"}, "ground_state": {"method": "r²SCAN+U", "program": "dft", "energy_above_hull_meV_per_atom": 29, "band_gap_eV": 2.12, "band_gap_with_spin_orbit_eV": 2.12, "magnetic_order": "antiferromagnetic"}, "notes_on_the_results": {"notes": ["Spin–orbit coupling doesn't change the gap in r²SCAN+U on this structure, and so is taken not to change HSE06's.", "The remaining notes are on the crystal's structure and ground state.", "The crystal lies 29 meV per atom above another structure of this formula, one from OQMD in space group P2_1/c."]}, "run_times": {"this_property": ["HSE06 single point (20 atoms, 32 k-points, spin-polarised): 29 s on 16 vCPUs (AMD EPYC 9R45)."]}}